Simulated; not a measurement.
{"step": "MoO* → Mo* + O*", "face": "Mo(321)", "about": "Part of a network of reactions for the thermal atomic layer deposition of Mo on itself. The slab was cut from the crystal at rev-vdW-DF2's lattice (a = 3.149 Å), and is 8.2 Å thick, with its lowest 45% of atoms held. It has narrow (110) terraces, between close-packed steps. In rev-vdW-DF2's tests of this slab with Cl, CO and an adatom, a finer k-mesh than the energies' moved an energy of adsorption by up to 0.02 eV (0.9%), a wider cell (where the site was the same) by 0.010 eV (0.5%), and more held layers by 0.007 eV (0.4%), where the percentages are of those energies' mean size.", "method": "Plane-wave PAW DFT in our DFT code. rev-vdW-DF2 made the structures and vibrations, from starts that learned potentials proposed, and r²SCAN+rVV10, optB88-vdW and RPBE are single points on those structures. optB88-vdW is close kin to rev-vdW-DF2, so their agreement shows little, and RPBE has no dispersion, so it binds large fragments too weakly. A star marks what is adsorbed. Each fragment is alone in its cell on a clean face, where a film that grows is crowded and rough. Energies are electronic, with no zero-point energy unless they say so. The slab is Mo66, with its lowest 30 atoms held, in a cell of 1.11 nm² by 22.5 Å, with a dipole correction. Its k-mesh is 2×2 shifted for structures and 3×3 for energies, which are extrapolated from a Gaussian smearing of 0.2 eV. Each energy had a search for lower electronic states. rev-vdW-DF2's also tested for a magnet, and the other methods have spin only where it found one. Wavenumbers are with the slab held still, so by the reduced mass the stretch of a bond to one of its atoms is too low, by up to about half where that atom is much the lighter. Reactants and products are each at their lowest found, and apart, from runs that aren't among those timed here. Atoms count as bonded within 1.22 times the sum of their covalent radii plus 0.1 Å, and hollows of different stacking aren't told apart.", "search": "The learned potential PET-MAD began 18 scans and 40 guesses with the bonds half made, and refined the lowest, which it also tried at 24 other places. Another learned potential climbed from 32 copies of the lowest tops. DFT tried 2 of the lowest paths, and a lower one may exist. Moves between sites and conformers are taken to be faster than the step. One calculator jumped between all these structures, which is the likely cause of any warning on its trajectory's energy.", "known_errors": ["Against 15 barriers of small molecules on Ru, Rh, Ir and NiAl, derived from measurements (three are those of functionals that match molecular beams, one of them RPBE), the mean absolute error was 0.41 eV (46% of the mean size) in rev-vdW-DF2, 0.50 (55%) in r²SCAN+rVV10, 0.35 (39%) in optB88-vdW and 0.16 (18%) in RPBE. On average rev-vdW-DF2 put the 7 from the gas 0.56 eV (77%) too low, the 5 splittings on the surface 0.29 eV (31%) too low and the 3 recombinations 0.28 eV (22%) too high. In rev-vdW-DF2, 29 differences between them of over 0.2 eV (0.87 on average) were 58% off, and 86% had the right sign. So rev-vdW-DF2 missed our pass mark (0.2 eV and 25%, with differences under 50% off and 85% right in sign). RPBE met it. Trends between faces are barely tested. No measured case had a halogen, a precursor or a large ligand, or was on Mo or a silicide.", "In all 26 whole reactions that were checked against tabulated enthalpies (of metal halides, carbonyls and RuO₄), all four methods put the way from the gaseous precursor to the film too far uphill, by a mean 1.6 to 1.9 eV a molecule (47% to 57% of the mean size). Their spread doesn't show this error, and how it's shared among the steps is unknown.", "A random 162 steps were searched again on PET-MAD alone, about three times as hard and from another seed. In rev-vdW-DF2 its top was over 0.1 eV lower (about 14% of a typical barrier) in 24, and that much higher in 11. Only 10 of the lower ones were converged saddles that lead to the products, and those were at most 0.5 eV lower.", "As a test of the program alone, VASP made r²SCAN+rVV10 single points on the same structures for 1099 steps of smaller fragments without spin. Its barriers differed from our DFT code's by a mean 0.004 eV (0.6% of their mean size), and by at most 0.03."], "outcome": "The top is a saddle that was converged on DFT's forces, with a negative curvature along its mode. DFT relaxations from its two sides gave the structures before and after it. Those could stop at 0.05 eV/Å, so either may be a shelf and no true minimum.", "top_above_the_reactants_eV": {"rev-vdW-DF2": 0.59, "r²SCAN+rVV10": 0.62, "optB88-vdW": 0.58, "RPBE": 0.55, "range": "0.07 eV, 12% of their mean size (0.04 eV without RPBE)"}, "reaction_energy_eV": {"rev-vdW-DF2": 0.19, "r²SCAN+rVV10": 0.22, "optB88-vdW": 0.19, "RPBE": 0.22, "range": "0.03 eV, 15% of their mean size (0.03 eV without RPBE)", "signs": "agree"}, "rates": {"about": "By transition-state theory, at kT/h over the highest in free energy of the top and the two sides, with no tunnelling, diffusion or count of equivalent paths. Where two fragments meet, a constant is per site, and is to be multiplied by both coverages. The adsorbate's atoms vibrate harmonically on a rigid slab, with imaginary modes and those under 50 cm⁻¹ raised to that, which understates the entropy of what is loosely bound.", "°C": [200, 300, 400], "forward": {"rev-vdW-DF2_zero_point_change_to_the_top_eV": -0.02, "rev-vdW-DF2_prefactor_over_the_top_at_300_°C_per_s": "6.0e+12", "log10_rate_constant_per_s": {"rev-vdW-DF2": [6.7, 7.7, 8.5], "r²SCAN+rVV10": [6.3, 7.5, 8.3], "optB88-vdW": [6.8, 7.8, 8.6], "RPBE": [7.1, 8.1, 8.8], "range": [0.8, 0.6, 0.5], "range_without_RPBE": [0.5, 0.3, 0.3]}}, "backward": {"rev-vdW-DF2_zero_point_change_to_the_top_eV": -0.01, "rev-vdW-DF2_prefactor_over_the_top_at_300_°C_per_s": "3.8e+12", "log10_rate_constant_per_s": {"rev-vdW-DF2": [8.4, 9.1, 9.7], "r²SCAN+rVV10": [8.4, 9.1, 9.7], "optB88-vdW": [8.6, 9.3, 9.8], "RPBE": [9.2, 9.8, 10.3], "range": [0.8, 0.7, 0.6], "range_without_RPBE": [0.2, 0.2, 0.1]}}}, "in_rev-vdW-DF2": {"apart": {"MoO*": "Mo to 6 Mo; O to 2 Mo", "Mo*": "Mo to 6 Mo", "O*": "O to 3 Mo"}, "along_the_path": {"before": {"eV_against_the_top_on_the_structures_mesh": -0.07, "parting_Mo1–O2_Å": 2.15, "bonded": "Mo to 5 Mo; O to 2 Mo"}, "top": {"eV_against_the_top_on_the_structures_mesh": 0.0, "parting_Mo1–O2_Å": 2.59, "bonded": "Mo to 6 Mo; O to 2 Mo"}, "after": {"eV_against_the_top_on_the_structures_mesh": -0.36, "parting_Mo1–O2_Å": 3.68, "bonded": "Mo to 6 Mo; O to 2 Mo"}}, "at_the_top": {"bonds_to_the_slab_Å": {"Mo1–Mo(s)": [2.49, 2.51, 2.54, 2.7, 3.29, 3.34], "O2–Mo(s)": [1.98, 1.98]}, "bader_charge_e": -0.98, "bader_charges_e": {"Mo1": 0.08, "O2": -1.06}, "work_function_eV": {"clean": 4.45, "with_it": 4.51}, "d_band_centre_of_the_bonded_atoms_when_clean_eV": -0.19, "largest_move_of_a_slab_atom_Å": 0.16, "wavenumbers_cm-1": "78i 119 133 198 321 533", "structure_Å": "Mo1 0.00 0.00 0.68; O2 0.06 -2.49 1.40; Mo(s) 0.80 -1.32 -1.53; Mo(s) -1.24 0.58 -1.42; Mo(s) -0.29 2.99 -0.66; Mo(s) 1.72 1.14 -0.71; Mo(s) -1.37 -2.05 0.10; Mo(s) -3.27 -0.22 0.05; Mo(s) 0.73 -3.84 0.12"}}, "run_times": ["a search for a fragment's poses with the learned potential PET-MAD (68 atoms): 136 s on 16 vCPUs (AMD EPYC).", "a search for a step's saddles with the learned potential PET-MAD (68 atoms): 399 s on 16 vCPUs (AMD EPYC).", "rev-vdW-DF2 search for a saddle and its ends in our DFT code, with the learned potential PET-MAD choosing the steps (68 atoms): 646 s on 16 vCPUs (AMD EPYC).", "rev-vdW-DF2 relaxation of a slab in our DFT code (66 atoms): 29 s on 16 vCPUs (AMD EPYC).", "rev-vdW-DF2 single point on a slab in our DFT code, with a search for lower electronic states, 3 runs (66 to 68 atoms): 15 to 433 s each on 16 vCPUs (AMD EPYC).", "r²SCAN+rVV10 single point on a slab in our DFT code, with a search for lower electronic states, 2 runs (66 to 68 atoms): 109 to 193 s each on 16 vCPUs (AMD EPYC).", "optB88-vdW single point on a slab in our DFT code, with a search for lower electronic states, 2 runs (66 to 68 atoms): 31 to 76 s each on 16 vCPUs (AMD EPYC, Intel Xeon).", "RPBE single point on a slab in our DFT code, with a search for lower electronic states, 2 runs (66 to 68 atoms): 29 to 65 s each on 16 vCPUs (AMD EPYC, Intel Xeon).", "searches for saddles and their ends with a learned potential, and not DFT (68 atoms): 13 s on one shared H100.", "rev-vdW-DF2 force constants of an adsorbate by finite differences in our DFT code (68 atoms): 195 s on 16 vCPUs (AMD EPYC)."]}